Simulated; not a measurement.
{"formula": "Y3PtGe3", "space_group": "C2/m", "property": "relaxed structure and formation energy", "method": {"name": "r²SCAN", "program": "dft", "known_error": "On alloys and other crystals with few anions or none in our tests, it missed measured formation enthalpies by 0.05 eV per atom and volumes by 1.5% on average. Its competing phases and elements may have used any of our builds. Put on one zero, their energies agreed within 0.13 meV per atom in nine of ten, but about one magnetic run in fifty ended in another state."}, "notes": ["A learned potential took the relaxation's first steps, and DFT finished it. No distortion of lower symmetry was looked for, except any that an order of spins or orbitals brings, so the crystal may be unstable against one.", "The values with spin–orbit coupling rest on a further run, with no atom moved. All the others leave it out.", "The hull is built from a list of measured and predicted phases of these elements, in the same method. Most of those were relaxed by a learned potential and then loosely by DFT, which in a few left the potential's cell as it was.", "In our tests the cohesive energies of 22 transition metals missed by 0.4 eV per atom on average, and a compound carries its elements' errors in proportion.", "The states at the Fermi level are averaged over about 0.1 eV.", "A label such as Y1 counts that element's sites, in the structure's order.", "The formation energy is relative to hcp Y (ferromagnetic in r²SCAN, unlike the real metal; the moments lower that metal by about 40 meV per Y atom), fcc Pt and diamond Ge.", "Our list of phases has no other structure of this formula, so none was compared."], "structure": {"cell": {"a": 10.58, "b": 4.307, "c": 14.005, "beta": 110.15}, "sites": [["Y", "4i", 0.0351, 0, 0.3794], ["Y", "4i", 0.101, 0, 0.9239], ["Y", "4i", 0.2445, 0, 0.2279], ["Pt", "4i", 0.2481, 0, 0.6118], ["Ge", "4i", 0.3659, 0, 0.4611], ["Ge", "4i", 0.3775, 0, 0.9245], ["Ge", "4i", 0.4676, 0, 0.7701]], "relaxed_in": "r²SCAN", "before_relaxation": {"source": "a calculated one from the Alexandria database", "space_group": "C2/m", "cell": {"a": 10.632, "b": 4.324, "c": 14.023, "beta": 109.91}, "sites": [["Y", "4i", 0.0319, 0, 0.3782], ["Y", "4i", 0.1014, 0, 0.9238], ["Y", "4i", 0.2428, 0, 0.2272], ["Pt", "4i", 0.2513, 0, 0.6119], ["Ge", "4i", 0.3656, 0, 0.4612], ["Ge", "4i", 0.3784, 0, 0.9253], ["Ge", "4i", 0.47, 0, 0.7704]]}}, "values": {"formation_energy_eV_per_atom": -1.077, "energy_above_hull_meV_per_atom": 13, "cohesive_energy_eV_per_atom": 5.32, "band_gap_eV": 0.0, "states_at_fermi_level_per_eV_per_atom": 0.49, "unenhanced_sommerfeld_coefficient_mJ_per_K2_per_mol_of_atoms": 1.14, "density_g_per_cm3": 7.54, "volume_Å3_per_atom": 21.4, "magnetic_order": "none", "formation_energy_with_spin_orbit_eV_per_atom": -1.072, "band_gap_with_spin_orbit_eV": 0.0, "states_at_fermi_level_with_spin_orbit_per_eV_per_atom": 0.49, "dimensions_of_bonding": 3, "is_polar": false, "nearest_neighbours_Å": {"Pt–Ge": 2.51, "Ge–Ge": 2.65, "Y–Ge": 2.92}, "neighbours": {"Y1": "7 Ge at 3.00 to 3.29 Å, 4 Pt (1 at 3.04, 2 at 3.12 and 1 at 3.26 Å) and 4 Y (1 at 3.56, 1 at 3.70 and 2 at 3.75 Å)", "Y2": "7 Ge at 2.92 to 3.20 Å and 6 Y at 3.50 to 3.81 Å", "Y3": "6 Ge at 2.99 to 3.12 Å, 2 Pt at 3.09 Å and 6 Y at 3.54 to 3.77 Å", "Pt": "4 Ge (2 at 2.51, 1 at 2.60 and 1 at 2.80 Å) and 6 Y at 3.04 to 3.26 Å", "Ge1": "3 Pt (2 at 2.51 and 1 at 2.80 Å), 1 Ge at 2.67 Å and 6 Y at 3.02 to 3.29 Å", "Ge2": "2 Ge at 2.65 and 2.72 Å and 7 Y at 2.92 to 3.20 Å", "Ge3": "1 Pt at 2.60 Å, 1 Ge at 2.65 Å (Pt–Ge–Ge 103°) and 7 Y at 3.00 to 3.12 Å"}, "shortest_distances_of_other_pairs_Å": {"Pt–Pt": 3.81}, "lowest_mixture_of_other_formulas": [{"formula": "Y3Pt2Ge3", "space_group": "Cmcm", "share_of_atoms": 0.571, "formation_energy_eV_per_atom": -1.174, "structure_is_from": "Alexandria"}, {"formula": "YGe", "space_group": "Cmcm", "share_of_atoms": 0.429, "formation_energy_eV_per_atom": -0.977, "structure_is_from": "the Materials Project"}], "energy_above_that_mixture_meV_per_atom": 13}, "notes_on_the_results": {"notes": ["The relaxed crystal is itself among the listed phases, one from Alexandria.", "No lower state came from starting with parallel or opposed spins."]}, "run_times": {"relaxation_and_ground_state": ["The learned potential PET-MAD, first guess at the structure, which DFT may not use (14 atoms): 12 s on 4 vCPUs (AMD EPYC).", "r²SCAN single point, 3 runs (14 atoms): from 17 s (120 k-points, light settings) to 33 s (36 k-points, spin-polarised) on 4 vCPUs (AMD EPYC), summing to 67 s.", "r²SCAN single point, 9 runs: from 13 s (14 atoms, 120 k-points, spin-polarised, light settings) to 49 s (28 atoms, 60 k-points, spin-polarised, light settings) on 16 vCPUs (AMD EPYC), summing to 3.5 min.", "r²SCAN relaxation (14 atoms, 144 k-points, 8 steps): 14 s on 16 vCPUs (AMD EPYC).", "r²SCAN single point with band energies (14 atoms, 144 k-points, bands at 236 k-points): 36 s on 16 vCPUs (AMD EPYC).", "r²SCAN single point with density of states (14 atoms, 98 k-points, 784-point k-mesh for the density of states): 23 s on 16 vCPUs (AMD EPYC).", "r²SCAN+SOC single point with density of states (14 atoms, 98 k-points, 784-point k-mesh for the density of states): 75 s on 16 vCPUs (AMD EPYC).", "Together these used 1.7 vCPU-hours."]}}